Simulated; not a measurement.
{"formula": "CuGa2(SeO3)4", "space_group": "P2_1/c", "property": "Bader charges", "method": {"name": "r²SCAN+U+rVV10 (U = 3 eV on Cu), with Bader's analysis of the density", "program": "our DFT code", "known_error": "In our tests on over 100 crystals, our DFT code's and VASP's mean charges of an element differed by 0.01 e in the median, and by about 0.3 e at most, in perchlorates, where our DFT code's match a calculation with all the electrons."}, "notes": ["Sites are numbered by element in the order of the structure's list, and are given only where an element's atoms differ by 0.05 e or more.", "A Bader charge is not an oxidation state: in a salt it's usually smaller, and in an alloy it also counts how the atoms share the space.", "Our own script averages the atoms' charges, and gives any maximum of the density on a bond between two like atoms of a non-metal or metalloid to those atoms.", "The remaining notes are on the crystal's structure and ground state.", "In our tests on ten oxides and oxychlorides of divalent Cu, the gap in r²SCAN with a U missed measured ones by 0.4 eV on average, and was from 1.0 too narrow to 0.4 too wide.", "r²SCAN+U+rVV10 can choose the wrong magnetic order, or give one to a crystal that really has none."], "caution": "The crystal's structure or ground state is in some doubt; see the notes after the results.", "structure": {"cell": {"a": 16.79, "b": 4.558, "c": 14.825, "beta": 115.59}, "sites": [["Cu", "2a", 0, 0, 0], ["Cu", "2b", 0.5, 0, 0], ["Ga", "4e", 0.0799, 0.0798, 0.7282], ["Ga", "4e", 0.4178, 0.6023, 0.1508], ["Se", "4e", 0.1084, 0.6063, 0.903], ["Se", "4e", 0.1812, 0.5632, 0.6605], ["Se", "4e", 0.3181, 0.0913, 0.9843], ["Se", "4e", 0.393, 0.1307, 0.2986], ["O", "4e", 0.0116, 0.7536, 0.8987], ["O", "4e", 0.0424, 0.1102, 0.3014], ["O", "4e", 0.094, 0.7121, 0.1432], ["O", "4e", 0.1271, 0.1006, 0.0475], ["O", "4e", 0.1449, 0.6309, 0.3506], ["O", "4e", 0.1798, 0.1907, 0.2449], ["O", "4e", 0.3164, 0.6783, 0.5643], ["O", "4e", 0.3535, 0.1046, 0.7111], ["O", "4e", 0.3704, 0.5728, 0.422], ["O", "4e", 0.4079, 0.2008, 0.557], ["O", "4e", 0.4562, 0.5834, 0.757], ["O", "4e", 0.4914, 0.2265, 0.887]], "relaxed_in": "r²SCAN+U+rVV10 (U = 3 eV on Cu)", "starting_structure": "a calculated one from the Materials Project"}, "values": {"mean_charges_e": {"Cu": 1.29, "Ga": 2.06, "Se": 2.1, "O": -1.15}, "charges_of_unlike_sites_e": {"O1": -1.13, "O2": -1.17, "O3": -1.17, "O4": -1.11, "O5": -1.16, "O6": -1.17, "O7": -1.17, "O8": -1.15, "O9": -1.11, "O10": -1.17, "O11": -1.17, "O12": -1.13}, "mean_basin_volumes_Å3": {"Cu": 10.2, "Ga": 7.0, "Se": 15.9, "O": 14.0}}, "ground_state": {"method": "r²SCAN+U+rVV10", "program": "our DFT code", "energy_above_hull_meV_per_atom": 0, "magnetic_order": "antiferromagnetic", "kind_of_order_is_decided_in_this_method": false}, "notes_on_the_results": {"notes": ["The remaining notes are on the crystal's structure and ground state.", "The magnetic order is undecided, since the lowest states are too close to rank with confidence.", "The gap depends on the order: in r²SCAN+U+rVV10 and on the same k-points, another state, with a net moment of 0.5 μB per formula unit, has a gap that is 0.07 eV narrower."]}, "run_times": {"this_property": ["Our DFT code, r²SCAN+U+rVV10 single point with Bader charges (76 atoms, 48 k-points, spin-polarised): 5.0 min on 32 vCPUs (Intel Xeon)."]}}